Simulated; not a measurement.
{"formula": "K3Sm3NpS8", "space_group": "R-3m", "property": "magnetic ground state among collinear orders", "method": {"name": "r²SCAN+rVV10", "program": "Our DFT code, and our DFT code for spin–orbit coupling", "known_error": "On compounds of Ce, Yb and the actinides in our tests, it told rightly whether a magnet has a net moment or is an antiferromagnet in 29 of 41, and gave moments to 30 of 43 that have no magnetic order."}, "notes": ["The moments are spins alone, and a site's is that within a sphere whose radius is about 0.4 of its atom's shortest bond.", "The values with spin–orbit coupling rest on a further run, with no atom moved and the spins started along c. All the others leave it out. A small change in an actinide's spin doesn't show that the coupling matters little.", "Sm is calculated as trivalent, with its 4f electrons held in the core, so their moment and levels are left out. Its PAW file is pslibrary's, regenerated with an added f projector that was set by agreement with VASP.", "Sm's empty 4f level may really lie below the conduction band, and narrow the gap.", "A partly filled 5f shell has several states in r²SCAN, and a calculation can end in one that is up to 0.1 eV per atom above the lowest, with another gap and another ranking of the magnetic orders.", "The moments on neptunium are the spins alone, without the orbital moment, which opposes the spin and is usually as large or larger. The real moments on neptunium, and their order, may be quite different, or they may vanish.", "r²SCAN puts the filled 5f levels of neptunium too high and the empty ones too low, so the real gap may be much wider than r²SCAN's.", "With spin–orbit coupling a gap in r²SCAN+rVV10 is usually too narrow, so it needn't be nearer the real one than the gap without."], "caution": "Some of these results are doubtful; see the notes after them.", "structure": {"cell": {"a": 8.16, "c": 22.044}, "sites": [["K", "9d", 0.5, 0, 0.5], ["Sm", "9e", 0.5, 0, 0], ["Np", "3a", 0, 0, 0], ["S", "6c", 0, 0, 0.2643], ["S", "18h", 0.1613, 0.8387, 0.0668]], "relaxed_in": "r²SCAN+rVV10", "starting_structure": "a calculated one from the Alexandria database"}, "values": {"magnetic_order_without_4f_moments": "antiferromagnetic", "kind_of_order_is_decided_in_this_method": false, "net_moment_without_4f_moments_μB_per_formula_unit": 0.0, "site_moments_without_4f_moments_μB": {"Np": [2.94, -2.94]}, "with_spin_orbit": {"sizes_of_spin_moments_without_4f_moments_μB": {"Np": 2.77}}, "without_it_on_the_same_k_points": {"sizes_of_spin_moments_without_4f_moments_μB": {"Np": 2.93}}, "list_of_orders_from_another_structure_or_filling": [{"order": "the ground state's order (spins opposed in 2/3 of the Np–Np pairs at 8.15 Å and 2/3 at 8.73 Å)", "energy_meV_per_magnetic_atom": -407}, {"order": "spins opposed in 2/3 of the Np–Np pairs at 8.15 Å and 1/3 at 8.73 Å", "energy_meV_per_magnetic_atom": -177}, {"order": "parallel spins", "energy_meV_per_magnetic_atom": 0}, {"order": "spins opposed in none of the Np–Np pairs at 8.15 Å and all at 8.73 Å", "energy_meV_per_magnetic_atom": 0.1}]}, "ground_state": {"method": "r²SCAN+rVV10", "program": "Our DFT code, and our DFT code for spin–orbit coupling", "energy_above_hull_meV_per_atom": 15}, "notes_on_the_results": {"notes": ["By their coarse meshes of k-points, the list's energies can be several meV off.", "The magnetic order is undecided, since the states that were compared may fill their orbitals differently. The values are for the one that ends lowest. Spins are opposed in 2/3 of the Np–Np pairs at 8.16 Å and in 2/3 at 8.73 Å. The spins form alternating (012) layers, 5.9 Å apart. With its spins parallel, the net moment is 3.00 μB per formula unit, which counts the spin outside the spheres too.", "This is the lowest state found from six collinear starts. The list's distances and energies, per Np, are from rougher runs with fewer k-points, on the structure to which parallel spins first relaxed. With the full k-points, this state lies 29 meV per Np below parallel spins. In the list, the states at 0 and +0.1 are metals.", "The starting structure's symmetry leaves electrons in a partly filled degenerate level, which this order's lower symmetry splits. Parallel spins weren't found with it split alike, so the difference between the two isn't a coupling of spins alone.", "Spin–orbit coupling, which the search of orders leaves out, splits an f shell's levels by itself, so the real crystal may gain nothing by distorting.", "The list is from before parallel spins gained 379 meV per Np, so its differences hold much of that gain, and aren't couplings of the spins.", "The earlier builds can't add it with PAW files that hold 4f electrons in the core. The runs started from the ground state's moments, but not from its filling of the f orbitals, and may have ended in another. The two runs' gaps are 1.39 eV with the coupling and 1.56 eV without it, and the gap that is given adds that change to the ground state's own. The run with the coupling was started afresh, and also from the state without it. The starts ended within 0.1 meV per atom of each other, and the first is given."]}}